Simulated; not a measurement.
{"formula": "Y2CoRhC", "space_group": "P4/mmm", "property": "magnetic moments under pressure", "method": {"name": "r²SCAN, from cells of slightly less and more volume with the shape and atoms relaxed, at 0 K", "program": "dft", "known_error": "In our tests of r²SCAN on three strongly magnetic metals, the net moment's fall with pressure was within 12% of the measured one in two of them, but three times too small in YFe₂, and in 29 crystals whose d ln m/d ln V was 1 or more, another meta-GGA found no magnetic order in half, and typically differed by a factor of two in the rest."}, "notes": ["The remaining notes are on the crystal's structure and ground state.", "r²SCAN puts the magnetic metals Cr, Fe and Co too low in energy beside many of their compounds, so one that has been made can seem unstable, most of all where that element is among its competing phases.", "r²SCAN can give a metal moments that are too large, or that the real one lacks, and can choose the wrong order."], "values": {"log_moment_slope_with_log_volume": 1.54, "hydrostatic_bulk_modulus_GPa": 120}, "structure": {"cell": {"a": 4.933, "c": 3.577}, "sites": [["Y", "2e", 0, 0.5, 0.5], ["Co", "1a", 0, 0, 0], ["Rh", "1c", 0.5, 0.5, 0], ["C", "1b", 0, 0, 0.5]], "relaxed_in": "r²SCAN", "starting_structure": "a calculated one from the Alexandria database"}, "ground_state": {"method": "r²SCAN", "program": "dft", "energy_above_hull_meV_per_atom": 97, "magnetic_order": "antiferromagnetic"}, "notes_on_the_results": {"notes": ["With 2% less and more volume (steps of 0.02 in ln V), and the shape and atoms relaxed, in the same magnetic order, the pressure changes by +2.50 and −2.30 GPa, which is a bulk modulus of 120 GPa. Each 1% of volume changes a by 0.38% and c by 0.25%.", "The integral of the spin density's size, which is 0.39 μB per atom, changes by −3.14% when squeezed and by +3.01% when stretched, so d ln m/d ln V is 1.54."]}, "run_times": {"this_property": ["r²SCAN relaxation in a fixed cell, 5 runs (10 atoms, 490 k-points, spin-polarised, 1 step): 15 to 20 s each on 16 vCPUs (Intel Xeon), summing to 91 s."]}}